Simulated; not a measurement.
{"formula": "Nb5N6", "space_group": "P6_3/mcm", "property": "relaxed structure and formation energy", "method": {"name": "r²SCAN", "program": "dft", "known_error": "On compounds other than oxides and halides in our tests, it missed measured formation enthalpies by 0.06 eV per atom and volumes by 1.6% on average. Its competing phases and elements may have used any of our builds. Put on one zero, their energies agreed within 0.13 meV per atom in nine of ten, but about one magnetic run in fifty ended in another state."}, "notes": ["A learned potential took the relaxation's first steps, and DFT finished it. No distortion of lower symmetry was looked for, except any that an order of spins or orbitals brings, so the crystal may be unstable against one.", "The hull is built from a list of measured and predicted phases of these elements, in the same method. Most of those were relaxed by a learned potential and then loosely by DFT, which in a few left the potential's cell as it was.", "In our tests the cohesive energies of 22 transition metals missed by 0.4 eV per atom on average, and a compound carries its elements' errors in proportion.", "The states at the Fermi level are averaged over about 0.1 eV.", "A label such as Nb1 counts that element's sites, in the structure's order.", "The formation energy is relative to bcc Nb and N₂ molecules.", "Our list of phases has no other structure of this formula, so none was compared."], "structure": {"cell": {"a": 5.21, "c": 10.405}, "sites": [["Nb", "4d", "1/3", "2/3", 0], ["Nb", "6g", 0.3244, 0, 0.25], ["N", "12k", 0.3414, 0, 0.6221]], "relaxed_in": "r²SCAN", "before_relaxation": {"source": "a measured one from the Crystallography Open Database", "space_group": "P6_3/mcm", "cell": {"a": 5.193, "c": 10.38}, "sites": [["Nb", "4d", "1/3", "2/3", 0], ["Nb", "6g", 0.3333, 0, 0.25], ["N", "12k", 0.3333, 0, 0.625]]}}, "values": {"formation_energy_eV_per_atom": -1.285, "energy_above_hull_meV_per_atom": 0, "cohesive_energy_eV_per_atom": 6.82, "band_gap_eV": 0.0, "states_at_fermi_level_per_eV_per_atom": 0.41, "unenhanced_sommerfeld_coefficient_mJ_per_K2_per_mol_of_atoms": 0.96, "density_g_per_cm3": 7.45, "volume_Å3_per_atom": 11.12, "magnetic_order": "none", "dimensions_of_bonding": 3, "is_polar": false, "nearest_neighbours_Å": {"Nb–N": 2.14}, "neighbours": {"Nb1": "6 N at 2.14 Å and 9 Nb (3 at 3.01 and 6 at 3.14 Å) [NbN₆ octahedron]", "Nb2": "6 N at 2.19 Å and 10 Nb (2 at 2.93, 4 at 3.05 and 4 at 3.14 Å) [NbN₆ trigonal prism]", "N": "5 Nb (2 at 2.14 and 3 at 2.19 Å)"}, "lowest_mixture_of_other_formulas": [{"formula": "Nb4N5", "space_group": "I4/m", "share_of_atoms": 0.818, "formation_energy_eV_per_atom": -1.233, "structure_is_from": "the Materials Project"}, {"formula": "NbN", "space_group": "P-62m", "share_of_atoms": 0.182, "formation_energy_eV_per_atom": -1.338, "structure_is_by_analogy": true}], "energy_above_that_mixture_meV_per_atom": -33}, "measured": ["Measured at an unlisted temperature: a = 5.193 Å and c = 10.380 Å (Terao, Journal of the Less-Common Metals 23, 159, 1971; COD 1539325). The relaxed volume is 0.9% larger. In the measured cell, the relaxed fractional coordinates put every atom within 0.06 Å of its measured place.", "Measured: volume 11.02 Å³/atom (diffraction)."], "notes_on_the_results": {"notes": ["Through its 6 N, Nb1 shares edges with 9 Nb, and corners with 6 Nb (Nb–N–Nb 177°). Through its 6 N, Nb2 shares edges with 10 Nb, and corners with 4 Nb (Nb–N–Nb 177°).", "The relaxed crystal is itself among the listed phases, one from the Materials Project, and the Materials Project or the COD lists a sample in its space group.", "No lower state came from starting with parallel or opposed spins. The first, coarse run had moments, which died in the relaxation."]}, "run_times": {"relaxation_and_ground_state": ["The learned potential PET-MAD, first guess at the structure, which DFT may not use (22 atoms): 19 s on 4 vCPUs (AMD EPYC).", "r²SCAN single point (22 atoms, 75 k-points, spin-polarised): 10 s on 16 vCPUs (Intel Xeon).", "r²SCAN single point, 10 runs: from 7 s (22 atoms, 196 k-points, light settings) to 91 s (22 atoms, 500 k-points) on 4 vCPUs, summing to 6.3 min.", "r²SCAN single point (44 atoms, 96 k-points, spin-polarised, light settings): 3 s on one H100 GPU.", "r²SCAN relaxation, 2 runs (22 atoms, 196 k-points, spin-polarised, 5 steps): 4 s each on one H100 GPU.", "r²SCAN single point with band energies (22 atoms, 256 k-points, bands at 108 k-points): 68 s on 4 vCPUs (Intel Xeon Platinum 8488C).", "Together these used 34 vCPU-minutes and 11 s of an H100."]}}